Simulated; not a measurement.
{"formula": "Zr3Ru2Rh", "space_group": "P4/mmm", "property": "Bader charges", "method": {"name": "r²SCAN, with Bader's analysis of the density", "program": "our DFT code", "known_error": "In our tests on over 100 crystals, our DFT code's and VASP's mean charges of an element differed by 0.01 e in the median, and by about 0.3 e at most, in perchlorates, where our DFT code's match a calculation with all the electrons."}, "notes": ["A Bader charge is not an oxidation state: in a salt it's usually smaller, and in an alloy it also counts how the atoms share the space.", "Our own script averages the atoms' charges, and gives any maximum of the density on a bond between two like atoms of a non-metal or metalloid to those atoms.", "Electrons between the atoms, as in an electride, count as an atom's unless the density has a maximum there."], "values": {"mean_charges_e": {"Zr": 1.56, "Ru": -1.56, "Rh": -1.55}, "mean_basin_volumes_Å3": {"Zr": 13.2, "Ru": 21.7, "Rh": 21.5}}, "structure": {"cell": {"a": 3.275, "c": 9.741}, "sites": [["Zr", "1a", 0, 0, 0], ["Zr", "2g", 0, 0, 0.3322], ["Ru", "2h", 0.5, 0.5, 0.168], ["Rh", "1d", 0.5, 0.5, 0.5]], "relaxed_in": "r²SCAN", "starting_structure": "a calculated one from the Alexandria database"}, "ground_state": {"method": "r²SCAN", "program": "our DFT code", "energy_above_hull_meV_per_atom": 26, "magnetic_order": "none"}, "run_times": {"this_property": ["Our DFT code, r²SCAN single point with Bader charges (6 atoms, 864 k-points): 13 s on 4 vCPUs (AMD EPYC)."]}}